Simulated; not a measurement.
{"material": "Ru on ZnTe(001)", "family": "semiconductors under one contact", "design": {"semiconductor": "ZnTe", "face": "(001)", "contact": "Ru"}, "name": "Ru on ZnTe(001)", "semiconductor": "ZnTe", "semiconductor_face": "(001)", "contact": "Ru", "contact_structure": "hcp", "contact_space_group": "P6_3/mmc", "spin": "none, so any magnetic order is left out", "terminating_element": null, "segregated_element": null, "method": "Periodic cells of alternating semiconductor and contact, each with two interfaces and its own orientation of the contact, which takes the strain. The learned potential PET-MAD chose each cell's endings and arrangement. Our DFT code then relaxed all but the semiconductor's middle in r²SCAN (PAW, 480 eV). A barrier joins r²SCAN's Fermi level to the bulk's HSE06 band edges through the electrostatic potential in that middle, with spin–orbit coupling in the valence edge. It and the interface energy are means of the cell's two interfaces. The interface energy is against the bulk semiconductor and the strained contact, whose strain energy is the learned potential's, at the chemical potentials given, which are in the middle of any range that is left free, and against the pure element for any added atoms. That with no reservoir has each cell at the potentials that favour it least, of those that the two crystals allow. A relaxation has settled once its forces are under 0.12 eV/Å and the next step promises under 0.03 eV, or once they are under 0.35 eV/Å and two steps have gained under 0.03 eV.", "check_against_measurements": {"summary": "The calculated electron barriers were compared with 84 published values, for cleanly laid metals and a few silicides on 16 semiconductors, and their difference between two semiconductors under one contact was 0.42 eV off (root mean square), or 0.38 eV without two partly finished cases. Diamond, SiC, GaN and ZnO were then set aside, as their barriers had been 0.6 to 1.2 eV off in separate checks of changing the contact, and on the other eleven it was 0.30 eV off, against 0.58 eV for predicting none, with barriers that were 0.16 eV too low on average, and nearly 0.4 eV on ZnS, ZnTe and CdTe. The difference between two contacts on one III–V crystal was worse than predicting none, and so was that between two nitrides or other such compounds on Si or Ge. On Ge, counting a later comparison, six of the seven contacts that were calculated under 0.35 eV measure 0.49 to 0.60. The ordered alloys, InAs, GaSb, AlSb, AlP, BP, BAs, BeTe, CdSe, the polar faces of CdS, compound contacts on any of these but Si and Ge, hole barriers, interface energies and the effect of changing the face are unchecked.", "properties": {"electron barrier": {"bar": "missed, with an error in a change of 0.42 eV, against a bar of 0.40 and 1.50 for predicting no change, once two partly finished cases are counted", "least_change_taken_as_resolved": "0.45 eV"}}, "failed": {"a barrier's change between two contacts on one III–V crystal": "an error in a change of 0.22 eV, against a bar of 0.40 and 0.17 for predicting no change", "a barrier's change between two nitrides or other such compounds on Si or Ge": "an error in a change of 0.36 eV, against a bar of 0.40 and 0.26 for predicting no change"}}, "notes": ["every interface is clean and at 0 K; the search lets the outer 3 to 4 Å of each crystal mix, which for a reactive metal can take up most or all of the contact, as that may be only 11 Å thick", "the search is short and can miss the lowest arrangement, and the barriers have no image lowering or band bending", "the k-mesh is shifted to leave out the zone's centre, so states at a band's very edge aren't sampled; a negative barrier means that the Fermi level lies in the band, and its size is rough", "VASP supplied the band edges' small steps from the k-mesh to the true extrema, and the spin–orbit shift"], "caution": "Some of these results are doubtful; see the notes after them.", "electron_barrier_eV": 1.49, "hole_barrier_eV": 0.46, "hse06_band_gap_eV": 1.96, "interface_energy_J_per_m2": 1.7, "interface_energy_with_no_reservoir_J_per_m2": 1.98, "values_are": "means over the cells", "cells_without_a_result": 0, "barrier_standard_error_eV": 0.12, "barrier_standard_error_is": "from the difference between a cell's two interfaces", "chemical_potentials_against_the_elements_eV": {"Zn": -0.57, "Te": -0.57, "Ru": 0.0}, "cells": [{"contact_face": "(0001)", "contact_strains_percent": [1.1, -2.7], "area_angstrom2": 93.5, "formula": "Ru119Te45Zn40", "electron_barrier_eV": 1.64, "hole_barrier_eV": 0.32, "interface_energy_J_per_m2": 1.61, "rough_electron_barriers_at_the_semiconductors_upper_and_lower_faces_from_the_field_in_its_middle_eV": [1.88, 1.4], "k_mesh": [4, 4, 1], "largest_force_eV_per_angstrom": 0.102, "relaxation_settled": true, "thickest_mixed_layer_angstrom": 0.1, "contact_atoms": 119, "contact_atoms_over_3.6_angstrom_from_the_semiconductors": 87, "structure_from_the_learned_potential": {"lattice_angstrom": [[4.324, 8.647, 0.0], [-8.647, 4.324, 0.0], [0.844, -5.462, 43.025]], "species": ["Ru", "Ru", "Ru", "Ru", "Ru", "Ru", "Ru", "Ru", "Ru", "Ru", "Ru", "Ru", "Ru", "Ru", "Ru", "Ru", "Ru", "Ru", "Ru", "Ru", "Ru", "Ru", "Ru", "Ru", "Ru", "Ru", "Ru", "Ru", "Ru", "Ru", "Te", "Te", "Te", "Te", "Zn", "Te", "Zn", "Zn", "Zn", "Zn", "Te", "Te", "Te", "Te", "Te", "Zn", "Zn", "Zn", "Zn", "Zn", "Te", "Te", "Te", "Te", "Te", "Zn", "Zn", "Zn", "Zn", "Zn", "Te", "Te", "Te", "Te", "Te", "Zn", "Zn", "Zn", "Zn", "Zn", "Te", "Te", "Te", "Te", "Te", "Zn", "Zn", "Zn", "Zn", "Zn", "Te", "Te", "Te", "Te", "Te", "Zn", "Zn", "Zn", "Zn", "Zn", "Te", "Te", "Te", "Te", "Te", "Zn", "Zn", "Zn", "Zn", "Zn", "Te", "Te", "Te", "Te", "Te", "Zn", "Zn", "Zn", "Zn", "Te", "Te", "Te", "Te", "Te", "Ru", "Zn", "Ru", "Ru", "Ru", "Ru", "Ru", "Ru", "Ru", "Ru", "Ru", "Ru", "Ru", "Ru", "Ru", "Ru", "Ru", "Ru", "Ru", "Ru", "Ru", "Ru", "Ru", "Ru", "Ru", "Ru", "Ru", "Ru", "Ru", "Ru", "Ru", "Ru", "Ru", "Ru", "Ru", "Ru", "Ru", "Ru", "Ru", "Ru", "Ru", "Ru", "Ru", "Ru", "Ru", "Ru", "Ru", "Ru", "Ru", "Ru", "Ru", "Ru", "Ru", "Ru", "Ru", "Ru", "Ru", "Ru", "Ru", "Ru", "Ru", "Ru", "Ru", "Ru", "Ru", "Ru", "Ru", "Ru", "Ru", "Ru", "Ru", "Ru", "Ru", "Ru", "Ru", "Ru", "Ru", "Ru", "Ru", "Ru", "Ru", "Ru", "Ru", "Ru", "Ru", "Ru", "Ru", "Ru", "Ru", "Ru"], "cartesian_positions_angstrom": [[-3.13, 9.432, -16.994], [-4.292, 4.248, -16.986], [-2.538, 12.052, -16.982], [-5.714, 8.58, -16.98], [0.34, 3.38, -16.97], [-2.287, 2.526, -16.962], [0.905, 5.987, -16.962], [-0.255, 0.791, -16.956], [-0.519, 10.292, -16.951], [-5.15, 11.175, -16.955], [-1.684, 5.134, -16.94], [-1.126, 7.695, -16.937], [1.502, 8.609, -16.928], [-6.302, 5.983, -16.938], [-3.696, 6.845, -16.928], [-3.583, 10.898, -14.94], [-2.761, 4.017, -14.92], [-0.135, 4.851, -14.912], [-1.63, 9.164, -14.905], [-6.804, 7.467, -14.899], [-4.192, 8.325, -14.895], [2.446, 5.696, -14.9], [-0.762, 2.271, -14.894], [0.425, 7.456, -14.885], [-5.349, 3.134, -14.885], [-4.776, 5.675, -14.851], [-7.367, 4.86, -14.844], [3.049, 8.302, -14.83], [-2.154, 6.566, -14.742], [1.04, 10.065, -14.699], [-4.95, 10.962, -12.747], [0.675, 2.115, -12.712], [-0.728, 10.27, -12.713], [-0.225, 6.234, -12.663], [-5.994, 4.301, -12.678], [-4.119, 6.933, -12.651], [-2.144, 2.898, -12.648], [1.653, 8.533, -12.603], [-2.158, 6.576, -10.819], [-6.166, 6.747, -10.654], [-2.157, 4.111, -10.092], [2.064, 8.903, -10.016], [-6.381, 4.279, -9.978], [2.188, 4.75, -9.826], [-2.221, 8.882, -9.793], [4.236, 8.638, -8.561], [-0.008, 8.629, -8.423], [0.023, 4.28, -8.429], [-4.234, 4.223, -8.404], [-4.352, 8.679, -8.277], [0.011, 10.775, -6.842], [-4.319, 6.428, -6.888], [-4.32, 10.899, -6.861], [0.002, 2.12, -6.92], [-0.02, 6.462, -6.888], [2.162, 6.486, -5.35], [-2.162, 2.162, -5.35], [-2.162, 6.486, -5.35], [-2.162, 10.809, -5.35], [-6.486, 6.486, -5.35], [2.162, 8.647, -3.822], [-2.162, 4.324, -3.822], [-2.162, 8.647, -3.822], [-6.486, 4.324, -3.822], [-6.486, 8.647, -3.822], [-4.324, 8.647, -2.293], [0.0, 0.0, -2.293], [0.0, 4.324, -2.293], [0.0, 8.647, -2.293], [-4.324, 4.324, -2.293], [-4.324, 10.809, -0.764], [0.0, 2.162, -0.764], [0.0, 6.486, -0.764], [0.0, 10.809, -0.764], [-4.324, 6.486, -0.764], [-2.162, 6.486, 0.764], [-2.162, 10.809, 0.764], [-6.486, 6.486, 0.764], [2.162, 6.486, 0.764], [-2.162, 2.162, 0.764], [-2.162, 8.647, 2.293], [-6.486, 4.324, 2.293], [-6.486, 8.647, 2.293], [2.162, 8.647, 2.293], [-2.162, 4.324, 2.293], [0.0, 4.324, 3.822], [0.0, 8.647, 3.822], [-4.324, 4.324, 3.822], [-4.324, 8.647, 3.822], [-8.647, 4.324, 3.822], [0.0, 6.486, 5.35], [0.0, 10.809, 5.35], [-4.324, 6.486, 5.35], [-4.324, 10.809, 5.35], [0.0, 2.162, 5.35], [-6.498, 6.474, 6.898], [2.144, 6.503, 6.942], [-2.159, 2.181, 6.905], [-2.168, 6.443, 6.928], [-2.177, 10.736, 6.869], [-6.294, 8.656, 8.372], [-1.955, 8.631, 8.393], [-6.679, 4.259, 8.35], [2.306, 8.679, 8.397], [-1.858, 4.297, 8.476], [-4.28, 4.109, 8.991], [1.879, 4.614, 10.91], [-2.481, 8.971, 10.922], [1.908, 8.668, 10.97], [-4.565, 11.05, 11.031], [-0.081, 10.649, 11.059], [-0.236, 6.392, 11.052], [-4.403, 6.843, 11.071], [0.85, 1.773, 11.111], [-6.29, 7.391, 12.946], [-2.268, 3.975, 13.061], [3.47, 8.301, 13.165], [0.31, 4.823, 13.181], [1.47, 10.054, 13.202], [0.899, 7.472, 13.193], [-3.7, 8.288, 13.195], [-5.739, 10.019, 13.19], [-1.141, 9.177, 13.204], [-1.712, 6.552, 13.226], [-3.119, 10.896, 13.242], [-6.904, 4.817, 13.267], [-4.895, 3.145, 13.32], [-4.271, 5.622, 13.321], [-0.306, 2.274, 13.315], [1.844, 4.537, 15.265], [2.427, 7.168, 15.274], [-0.182, 6.29, 15.282], [-2.196, 8.03, 15.287], [-4.214, 9.759, 15.29], [0.412, 8.906, 15.297], [-7.37, 6.314, 15.306], [-3.646, 12.353, 15.31], [-4.802, 7.169, 15.305], [-1.354, 1.106, 15.331], [-1.608, 10.61, 15.337], [-3.335, 2.86, 15.357], [-2.753, 5.42, 15.36], [-0.772, 3.736, 15.363], [-5.385, 4.579, 15.405], [-1.129, 9.156, 17.48], [-1.704, 6.576, 17.48], [-2.285, 3.977, 17.487], [1.456, 10.031, 17.484], [-3.15, 10.896, 17.474], [-3.728, 8.305, 17.458], [-4.289, 5.724, 17.488], [-4.876, 3.108, 17.495], [3.478, 8.296, 17.482], [-5.754, 10.028, 17.456], [-6.317, 7.437, 17.463], [-6.919, 4.846, 17.494], [0.889, 7.437, 17.46], [0.324, 4.848, 17.467], [-0.262, 2.252, 17.472], [-2.198, 8.034, 19.614], [-2.768, 5.44, 19.626], [-3.346, 2.843, 19.633], [0.4, 8.894, 19.616], [-4.216, 9.762, 19.606], [-4.789, 7.173, 19.618], [-5.367, 4.577, 19.617], [-1.621, 10.624, 19.619], [2.415, 7.166, 19.609], [1.844, 4.574, 19.613], [-7.382, 6.307, 19.622], [-3.637, 12.354, 19.621], [-0.174, 6.304, 19.608], [-0.748, 3.71, 19.621], [-1.329, 1.116, 19.614], [-1.128, 9.166, 21.761], [-1.704, 6.575, 21.762], [-2.279, 3.978, 21.766], [1.466, 10.027, 21.763], [-3.15, 10.894, 21.765], [-3.726, 8.304, 21.762], [-4.302, 5.71, 21.761], [-4.879, 3.115, 21.761], [3.481, 8.303, 21.761], [-5.743, 10.032, 21.758], [-6.318, 7.439, 21.764], [-6.897, 4.845, 21.769], [0.888, 7.437, 21.764], [0.313, 4.843, 21.757], [-0.265, 2.248, 21.768], [-2.194, 8.039, 23.897], [-2.774, 5.443, 23.894], [-3.346, 2.836, 23.89], [0.398, 8.9, 23.909], [-4.221, 9.761, 23.902], [-4.791, 7.167, 23.906], [-5.364, 4.576, 23.897], [-1.611, 10.627, 23.893], [2.426, 7.174, 23.896], [1.843, 4.574, 23.905], [-7.379, 6.312, 23.91], [-3.64, 12.356, 23.904], [-0.174, 6.296, 23.901], [-0.744, 3.706, 23.904], [-1.33, 1.113, 23.91]]}, "structure_relaxed_in_r2scan": {"lattice_angstrom": [[4.324, 8.647, 0.0], [-8.647, 4.324, 0.0], [0.844, -5.459, 43.01]], "species": ["Ru", "Ru", "Ru", "Ru", "Ru", "Ru", "Ru", "Ru", "Ru", "Ru", "Ru", "Ru", "Ru", "Ru", "Ru", "Ru", "Ru", "Ru", "Ru", "Ru", "Ru", "Ru", "Ru", "Ru", "Ru", "Ru", "Ru", "Ru", "Ru", "Ru", "Te", "Te", "Te", "Te", "Zn", "Te", "Zn", "Zn", "Zn", "Zn", "Te", "Te", "Te", "Te", "Te", "Zn", "Zn", "Zn", "Zn", "Zn", "Te", "Te", "Te", "Te", "Te", "Zn", "Zn", "Zn", "Zn", "Zn", "Te", "Te", "Te", "Te", "Te", "Zn", "Zn", "Zn", "Zn", "Zn", "Te", "Te", "Te", "Te", "Te", "Zn", "Zn", "Zn", "Zn", "Zn", "Te", "Te", "Te", "Te", "Te", "Zn", "Zn", "Zn", "Zn", "Zn", "Te", "Te", "Te", "Te", "Te", "Zn", "Zn", "Zn", "Zn", "Zn", "Te", "Te", "Te", "Te", "Te", "Zn", "Zn", "Zn", "Zn", "Te", "Te", "Te", "Te", "Te", "Ru", "Zn", "Ru", "Ru", "Ru", "Ru", "Ru", "Ru", "Ru", "Ru", "Ru", "Ru", "Ru", "Ru", "Ru", "Ru", "Ru", "Ru", "Ru", "Ru", "Ru", "Ru", "Ru", "Ru", "Ru", "Ru", "Ru", "Ru", "Ru", "Ru", "Ru", "Ru", "Ru", "Ru", "Ru", "Ru", "Ru", "Ru", "Ru", "Ru", "Ru", "Ru", "Ru", "Ru", "Ru", "Ru", "Ru", "Ru", "Ru", "Ru", "Ru", "Ru", "Ru", "Ru", "Ru", "Ru", "Ru", "Ru", "Ru", "Ru", "Ru", "Ru", "Ru", "Ru", "Ru", "Ru", "Ru", "Ru", "Ru", "Ru", "Ru", "Ru", "Ru", "Ru", "Ru", "Ru", "Ru", "Ru", "Ru", "Ru", "Ru", "Ru", "Ru", "Ru", "Ru", "Ru", "Ru", "Ru", "Ru", "Ru"], "cartesian_positions_angstrom": [[-3.124, 9.43, -16.983], [-4.272, 4.258, -16.98], [-2.538, 12.044, -16.977], [-5.719, 8.58, -16.974], [0.326, 3.382, -16.98], [-2.297, 2.542, -16.961], [0.92, 5.984, -16.972], [-0.257, 0.781, -16.958], [-0.525, 10.289, -16.975], [-5.151, 11.165, -16.967], [-1.712, 5.121, -16.931], [-1.117, 7.702, -16.946], [1.507, 8.602, -16.946], [-6.292, 5.984, -16.953], [-3.718, 6.846, -16.963], [-3.601, 10.898, -14.939], [-2.761, 3.992, -14.891], [-0.154, 4.847, -14.908], [-1.606, 9.176, -14.912], [-6.822, 7.46, -14.913], [-4.182, 8.315, -14.898], [2.465, 5.698, -14.89], [-0.76, 2.251, -14.903], [0.435, 7.447, -14.91], [-5.336, 3.122, -14.892], [-4.772, 5.69, -14.86], [-7.355, 4.872, -14.872], [3.03, 8.278, -14.854], [-2.149, 6.569, -14.747], [1.027, 10.058, -14.739], [-4.924, 10.926, -12.73], [0.684, 2.139, -12.73], [-0.718, 10.261, -12.707], [-0.245, 6.245, -12.691], [-5.949, 4.333, -12.702], [-4.106, 6.923, -12.65], [-2.113, 3.025, -12.64], [1.709, 8.563, -12.617], [-2.157, 6.561, -10.767], [-6.146, 6.744, -10.605], [-2.147, 4.095, -10.085], [2.05, 8.898, -10.027], [-6.385, 4.267, -10.008], [2.18, 4.757, -9.833], [-2.24, 8.878, -9.789], [4.22, 8.634, -8.561], [-0.024, 8.625, -8.417], [0.044, 4.273, -8.405], [-4.249, 4.225, -8.407], [-4.368, 8.668, -8.267], [0.01, 10.774, -6.848], [-4.32, 6.422, -6.892], [-4.32, 10.892, -6.865], [0.001, 2.109, -6.922], [-0.021, 6.463, -6.888], [2.162, 6.486, -5.35], [-2.162, 2.162, -5.35], [-2.162, 6.486, -5.35], [-2.162, 10.809, -5.35], [-6.486, 6.486, -5.35], [2.162, 8.647, -3.822], [-2.162, 4.324, -3.822], [-2.162, 8.647, -3.822], [-6.486, 4.324, -3.822], [-6.486, 8.647, -3.822], [-4.324, 8.647, -2.293], [0.0, 0.0, -2.293], [0.0, 4.324, -2.293], [0.0, 8.647, -2.293], [-4.324, 4.324, -2.293], [-4.324, 10.809, -0.764], [0.0, 2.162, -0.764], [0.0, 6.486, -0.764], [0.0, 10.809, -0.764], [-4.324, 6.486, -0.764], [-2.162, 6.486, 0.764], [-2.162, 10.809, 0.764], [-6.486, 6.486, 0.764], [2.162, 6.486, 0.764], [-2.162, 2.162, 0.764], [-2.162, 8.647, 2.293], [-6.486, 4.324, 2.293], [-6.486, 8.647, 2.293], [2.162, 8.647, 2.293], [-2.162, 4.324, 2.293], [0.0, 4.324, 3.822], [0.0, 8.647, 3.822], [-4.324, 4.324, 3.822], [-4.324, 8.647, 3.822], [-8.647, 4.324, 3.822], [0.0, 6.486, 5.35], [0.0, 10.809, 5.35], [-4.324, 6.486, 5.35], [-4.324, 10.809, 5.35], [0.0, 2.162, 5.35], [-6.497, 6.457, 6.898], [2.144, 6.509, 6.938], [-2.165, 2.196, 6.896], [-2.17, 6.422, 6.922], [-2.173, 10.748, 6.858], [-6.301, 8.66, 8.375], [-1.966, 8.629, 8.389], [-6.688, 4.253, 8.36], [2.288, 8.691, 8.408], [-1.856, 4.292, 8.491], [-4.285, 4.181, 8.966], [1.891, 4.614, 10.905], [-2.447, 8.91, 10.929], [1.946, 8.652, 10.983], [-4.547, 11.032, 11.043], [-0.072, 10.619, 11.065], [-0.246, 6.38, 11.036], [-4.403, 6.841, 11.058], [0.85, 1.788, 11.094], [-6.27, 7.407, 12.95], [-2.262, 3.988, 13.058], [3.478, 8.294, 13.212], [0.331, 4.845, 13.2], [1.461, 10.06, 13.21], [0.901, 7.463, 13.192], [-3.712, 8.298, 13.206], [-5.738, 10.024, 13.22], [-1.144, 9.193, 13.206], [-1.707, 6.554, 13.233], [-3.13, 10.914, 13.254], [-6.924, 4.846, 13.265], [-4.901, 3.149, 13.297], [-4.26, 5.655, 13.319], [-0.299, 2.28, 13.301], [1.844, 4.542, 15.289], [2.414, 7.162, 15.284], [-0.164, 6.303, 15.287], [-2.196, 8.029, 15.294], [-4.213, 9.758, 15.311], [0.407, 8.892, 15.292], [-7.382, 6.306, 15.326], [-3.625, 12.357, 15.318], [-4.787, 7.166, 15.32], [-1.338, 1.126, 15.322], [-1.598, 10.619, 15.338], [-3.347, 2.862, 15.36], [-2.757, 5.413, 15.38], [-0.755, 3.737, 15.369], [-5.384, 4.585, 15.371], [-1.134, 9.156, 17.455], [-1.696, 6.579, 17.477], [-2.282, 3.969, 17.464], [1.468, 10.023, 17.452], [-3.138, 10.892, 17.446], [-3.721, 8.298, 17.443], [-4.297, 5.711, 17.49], [-4.88, 3.118, 17.474], [3.476, 8.295, 17.438], [-5.752, 10.02, 17.458], [-6.31, 7.442, 17.434], [-6.905, 4.836, 17.478], [0.892, 7.438, 17.44], [0.331, 4.846, 17.464], [-0.262, 2.247, 17.469], [-2.193, 8.034, 19.616], [-2.77, 5.442, 19.616], [-3.351, 2.84, 19.617], [0.404, 8.895, 19.618], [-4.211, 9.756, 19.611], [-4.784, 7.174, 19.623], [-5.362, 4.577, 19.604], [-1.619, 10.625, 19.623], [2.42, 7.166, 19.604], [1.843, 4.577, 19.62], [-7.382, 6.305, 19.616], [-3.64, 12.355, 19.61], [-0.176, 6.301, 19.606], [-0.739, 3.715, 19.607], [-1.331, 1.115, 19.6], [-1.133, 9.162, 21.75], [-1.7, 6.567, 21.767], [-2.281, 3.971, 21.731], [1.471, 10.028, 21.741], [-3.151, 10.893, 21.745], [-3.724, 8.301, 21.761], [-4.298, 5.708, 21.758], [-4.874, 3.112, 21.753], [3.484, 8.306, 21.748], [-5.74, 10.028, 21.755], [-6.315, 7.434, 21.745], [-6.899, 4.837, 21.753], [0.882, 7.432, 21.755], [0.317, 4.842, 21.757], [-0.265, 2.244, 21.762], [-2.191, 8.04, 23.912], [-2.768, 5.443, 23.905], [-3.345, 2.848, 23.897], [0.403, 8.9, 23.909], [-4.226, 9.758, 23.921], [-4.794, 7.169, 23.913], [-5.366, 4.572, 23.902], [-1.614, 10.636, 23.903], [2.426, 7.179, 23.884], [1.852, 4.577, 23.924], [-7.379, 6.317, 23.899], [-3.641, 12.363, 23.917], [-0.179, 6.303, 23.913], [-0.753, 3.708, 23.901], [-1.334, 1.117, 23.921]]}}, {"contact_face": "(0001)", "contact_strains_percent": [5.3, -1.0], "area_angstrom2": 112.2, "formula": "Ru136Te54Zn47", "electron_barrier_eV": 1.55, "hole_barrier_eV": 0.41, "interface_energy_J_per_m2": 1.54, "rough_electron_barriers_at_the_semiconductors_upper_and_lower_faces_from_the_field_in_its_middle_eV": [1.65, 1.44], "k_mesh": [4, 2, 1], "largest_force_eV_per_angstrom": 0.04, "relaxation_settled": true, "thickest_mixed_layer_angstrom": 0.0, "contact_atoms": 136, "contact_atoms_over_3.6_angstrom_from_the_semiconductors": 102, "structure_from_the_learned_potential": {"lattice_angstrom": [[4.324, 8.647, 0.0], [-8.647, 8.647, 0.0], [2.879, 1.982, 42.642]], "species": ["Ru", "Ru", "Ru", "Ru", "Ru", "Ru", "Ru", "Ru", "Ru", "Ru", "Ru", "Ru", "Ru", "Ru", "Ru", "Ru", "Ru", "Ru", "Ru", "Ru", "Ru", "Ru", "Ru", "Ru", "Ru", "Ru", "Ru", "Ru", "Ru", "Ru", "Ru", "Ru", "Ru", "Ru", "Te", "Te", "Te", "Te", "Zn", "Te", "Zn", "Te", "Zn", "Zn", "Zn", "Zn", "Te", "Te", "Te", "Te", "Te", "Te", "Zn", "Zn", "Zn", "Zn", "Zn", "Zn", "Te", "Te", "Te", "Te", "Te", "Te", "Zn", "Zn", "Zn", "Zn", "Zn", "Zn", "Te", "Te", "Te", "Te", "Te", "Te", "Zn", "Zn", "Zn", "Zn", "Zn", "Zn", "Te", "Te", "Te", "Te", "Te", "Te", "Zn", "Zn", "Zn", "Zn", "Zn", "Zn", "Te", "Te", "Te", "Te", "Te", "Te", "Zn", "Zn", "Zn", "Zn", "Zn", "Zn", "Te", "Te", "Te", "Te", "Te", "Te", "Zn", "Zn", "Zn", "Zn", "Zn", "Zn", "Te", "Te", "Te", "Te", "Te", "Te", "Zn", "Zn", "Zn", "Zn", "Te", "Te", "Zn", "Te", "Te", "Te", "Te", "Ru", "Ru", "Ru", "Ru", "Ru", "Ru", "Ru", "Ru", "Ru", "Ru", "Ru", "Ru", "Ru", "Ru", "Ru", "Ru", "Ru", "Ru", "Ru", "Ru", "Ru", "Ru", "Ru", "Ru", "Ru", "Ru", "Ru", "Ru", "Ru", "Ru", "Ru", "Ru", "Ru", "Ru", "Ru", "Ru", "Ru", "Ru", "Ru", "Ru", "Ru", "Ru", "Ru", "Ru", "Ru", "Ru", "Ru", "Ru", "Ru", "Ru", "Ru", "Ru", "Ru", "Ru", "Ru", "Ru", "Ru", "Ru", "Ru", "Ru", "Ru", "Ru", "Ru", "Ru", "Ru", "Ru", "Ru", "Ru", "Ru", "Ru", "Ru", "Ru", "Ru", "Ru", "Ru", "Ru", "Ru", "Ru", "Ru", "Ru", "Ru", "Ru", "Ru", "Ru", "Ru", "Ru", "Ru", "Ru", "Ru", "Ru", "Ru", "Ru", "Ru", "Ru", "Ru", "Ru", "Ru", "Ru", "Ru", "Ru", "Ru", "Ru"], "cartesian_positions_angstrom": [[2.178, 6.435, -16.85], [-6.277, 8.002, -16.834], [1.137, 8.988, -16.822], [-3.71, 14.598, -16.824], [-1.663, 9.517, -16.814], [-4.426, 10.024, -16.824], [3.938, 8.496, -16.813], [-3.398, 7.461, -16.804], [-1.378, 2.381, -16.798], [-5.493, 12.549, -16.806], [0.398, 4.413, -16.792], [-2.66, 12.076, -16.798], [0.106, 11.559, -16.784], [-5.195, 5.42, -16.774], [-7.281, 10.522, -16.779], [-0.679, 6.962, -16.771], [-2.478, 4.946, -16.732], [-4.959, 7.033, -14.814], [2.394, 8.02, -14.816], [-3.192, 9.056, -14.778], [-1.117, 3.946, -14.762], [-0.382, 8.561, -14.767], [-3.438, 16.204, -14.759], [1.44, 10.508, -14.751], [-5.947, 9.546, -14.756], [-4.188, 11.602, -14.753], [0.712, 5.96, -14.743], [-5.27, 14.113, -14.75], [-1.429, 11.042, -14.718], [-2.453, 13.659, -14.715], [1.605, 3.453, -14.704], [-0.177, 1.372, -14.64], [-2.198, 6.51, -14.622], [-3.969, 4.466, -14.572], [-0.356, 7.043, -12.652], [-3.846, 14.763, -12.639], [-4.413, 10.028, -12.642], [0.158, 11.259, -12.631], [-7.281, 9.055, -12.605], [-0.004, 3.009, -12.565], [-2.592, 12.137, -12.58], [-4.079, 6.191, -12.539], [2.453, 9.347, -12.547], [2.043, 5.08, -12.517], [-6.166, 6.368, -10.666], [-2.129, 6.489, -10.612], [2.189, 8.432, -10.104], [-6.44, 12.786, -10.022], [-6.548, 8.771, -9.96], [-2.14, 12.634, -9.872], [-2.163, 8.902, -9.878], [-2.1, 4.1, -9.83], [0.07, 8.664, -8.495], [4.211, 8.67, -8.46], [-4.389, 13.024, -8.454], [0.119, 4.338, -8.422], [-4.268, 8.728, -8.354], [-4.216, 4.255, -8.323], [0.009, 2.156, -6.875], [0.022, 6.508, -6.899], [0.016, 10.754, -6.839], [-4.352, 6.499, -6.904], [-4.344, 10.874, -6.852], [-4.319, 15.157, -6.895], [-6.486, 6.486, -5.35], [-6.486, 10.809, -5.35], [2.162, 6.486, -5.35], [-2.162, 2.162, -5.35], [-2.162, 6.486, -5.35], [-2.162, 10.809, -5.35], [-6.486, 8.647, -3.822], [-6.486, 12.971, -3.822], [2.162, 8.647, -3.822], [-2.162, 4.324, -3.822], [-2.162, 8.647, -3.822], [-2.162, 12.971, -3.822], [-4.324, 4.324, -2.293], [-4.324, 8.647, -2.293], [-4.324, 12.971, -2.293], [4.324, 8.647, -2.293], [0.0, 4.324, -2.293], [0.0, 8.647, -2.293], [-4.324, 6.486, -0.764], [-4.324, 10.809, -0.764], [-4.324, 15.133, -0.764], [0.0, 2.162, -0.764], [0.0, 6.486, -0.764], [0.0, 10.809, -0.764], [-2.162, 2.162, 0.764], [-2.162, 6.486, 0.764], [-2.162, 10.809, 0.764], [-6.486, 6.486, 0.764], [-6.486, 10.809, 0.764], [2.162, 6.486, 0.764], [-2.162, 4.324, 2.293], [-2.162, 8.647, 2.293], [-2.162, 12.971, 2.293], [-6.486, 8.647, 2.293], [-6.486, 12.971, 2.293], [2.162, 8.647, 2.293], [4.324, 8.647, 3.822], [0.0, 4.324, 3.822], [0.0, 8.647, 3.822], [0.0, 12.971, 3.822], [-4.324, 8.647, 3.822], [-4.324, 12.971, 3.822], [0.0, 2.162, 5.35], [0.0, 6.486, 5.35], [0.0, 10.809, 5.35], [-4.324, 6.486, 5.35], [-4.324, 10.809, 5.35], [-4.324, 15.133, 5.35], [-6.495, 6.464, 6.811], [-6.481, 10.899, 6.922], [2.164, 6.478, 7.0], [2.137, 10.672, 6.934], [-2.136, 6.562, 6.869], [-2.155, 10.868, 6.849], [-6.6, 8.636, 8.269], [-1.83, 8.715, 8.352], [-2.503, 13.016, 8.354], [1.843, 4.361, 8.527], [-2.102, 4.226, 8.445], [2.362, 8.591, 8.577], [-4.231, 8.827, 9.06], [-4.499, 4.529, 9.28], [1.397, 8.198, 10.97], [-5.93, 13.389, 10.969], [-4.344, 10.876, 11.008], [-4.232, 6.812, 11.03], [-1.662, 3.449, 11.026], [-3.792, 15.266, 11.05], [-0.326, 11.039, 11.109], [-0.869, 6.41, 11.1], [-7.873, 10.178, 11.099], [-2.417, 7.447, 13.01], [-7.968, 8.396, 13.039], [-6.084, 10.472, 13.026], [-5.462, 15.054, 13.103], [-4.342, 12.502, 13.136], [0.588, 6.914, 13.164], [1.261, 11.484, 13.16], [-0.531, 9.404, 13.162], [-1.287, 4.853, 13.174], [-0.417, 2.393, 13.192], [-1.599, 11.993, 13.224], [-2.556, 14.507, 13.218], [1.46, 4.348, 13.226], [-4.181, 5.34, 13.228], [-3.389, 9.951, 13.236], [-5.138, 7.895, 13.233], [2.24, 8.952, 13.255], [-5.88, 11.998, 15.178], [3.546, 7.95, 15.206], [-4.146, 14.066, 15.205], [-2.047, 8.931, 15.206], [-1.101, 6.45, 15.215], [-7.678, 9.993, 15.214], [-0.31, 10.986, 15.233], [-6.719, 7.468, 15.224], [-3.83, 6.924, 15.226], [-2.844, 4.385, 15.235], [0.691, 8.455, 15.247], [-3.136, 11.529, 15.253], [-4.93, 9.488, 15.242], [1.75, 5.902, 15.264], [-0.077, 3.898, 15.281], [-1.308, 13.528, 15.292], [2.464, 10.511, 15.3], [-4.402, 12.511, 17.363], [-5.385, 15.052, 17.366], [2.24, 8.927, 17.376], [0.438, 6.9, 17.36], [-0.571, 9.452, 17.382], [-1.577, 11.98, 17.379], [-2.62, 14.54, 17.362], [-7.946, 8.445, 17.364], [-0.297, 2.327, 17.368], [1.195, 11.49, 17.379], [-4.101, 5.382, 17.385], [-5.146, 7.912, 17.351], [-6.174, 10.475, 17.36], [1.497, 4.351, 17.376], [-1.345, 4.889, 17.372], [-2.339, 7.418, 17.369], [-3.354, 9.948, 17.354], [-4.13, 14.06, 19.479], [3.508, 7.953, 19.483], [-1.834, 1.85, 19.476], [0.709, 8.458, 19.476], [-0.309, 11.004, 19.492], [-1.328, 13.551, 19.474], [-6.672, 7.447, 19.47], [-7.687, 9.99, 19.484], [-0.056, 3.89, 19.476], [-2.848, 4.393, 19.488], [-3.865, 6.94, 19.48], [-4.885, 9.477, 19.462], [-5.904, 12.022, 19.481], [1.728, 5.918, 19.477], [-1.075, 6.432, 19.487], [-2.094, 8.974, 19.483], [-3.115, 11.514, 19.471], [-4.377, 12.503, 21.593], [-5.404, 15.046, 21.606], [2.232, 8.942, 21.596], [0.458, 6.905, 21.599], [-0.559, 9.445, 21.601], [-1.585, 11.996, 21.595], [-2.597, 14.534, 21.59], [-7.942, 8.429, 21.595], [-0.316, 2.335, 21.598], [1.225, 11.486, 21.598], [-4.124, 5.385, 21.596], [-5.139, 7.924, 21.584], [-6.154, 10.468, 21.587], [1.467, 4.368, 21.604], [-1.32, 4.875, 21.602], [-2.341, 7.419, 21.605], [-3.361, 9.962, 21.599], [-4.123, 14.053, 23.703], [3.492, 7.959, 23.716], [-1.845, 1.847, 23.708], [0.716, 8.45, 23.715], [-0.297, 11.002, 23.696], [-1.318, 13.554, 23.703], [-6.657, 7.434, 23.692], [-7.678, 9.991, 23.681], [-0.056, 3.89, 23.723], [-2.849, 4.403, 23.705], [-3.863, 6.948, 23.707], [-4.901, 9.483, 23.69], [-5.898, 12.024, 23.703], [1.711, 5.933, 23.725], [-1.063, 6.428, 23.718], [-2.079, 8.972, 23.718], [-3.113, 11.531, 23.709]]}, "structure_relaxed_in_r2scan": {"lattice_angstrom": [[4.324, 8.647, 0.0], [-8.647, 8.647, 0.0], [2.878, 1.993, 42.59]], "species": ["Ru", "Ru", "Ru", "Ru", "Ru", "Ru", "Ru", "Ru", "Ru", "Ru", "Ru", "Ru", "Ru", "Ru", "Ru", "Ru", "Ru", "Ru", "Ru", "Ru", "Ru", "Ru", "Ru", "Ru", "Ru", "Ru", "Ru", "Ru", "Ru", "Ru", "Ru", "Ru", "Ru", "Ru", "Te", "Te", "Te", "Te", "Zn", "Te", "Zn", "Te", "Zn", "Zn", "Zn", "Zn", "Te", "Te", "Te", "Te", "Te", "Te", "Zn", "Zn", "Zn", "Zn", "Zn", "Zn", "Te", "Te", "Te", "Te", "Te", "Te", "Zn", "Zn", "Zn", "Zn", "Zn", "Zn", "Te", "Te", "Te", "Te", "Te", "Te", "Zn", "Zn", "Zn", "Zn", "Zn", "Zn", "Te", "Te", "Te", "Te", "Te", "Te", "Zn", "Zn", "Zn", "Zn", "Zn", "Zn", "Te", "Te", "Te", "Te", "Te", "Te", "Zn", "Zn", "Zn", "Zn", "Zn", "Zn", "Te", "Te", "Te", "Te", "Te", "Te", "Zn", "Zn", "Zn", "Zn", "Zn", "Zn", "Te", "Te", "Te", "Te", "Te", "Te", "Zn", "Zn", "Zn", "Zn", "Te", "Te", "Zn", "Te", "Te", "Te", "Te", "Ru", "Ru", "Ru", "Ru", "Ru", "Ru", "Ru", "Ru", "Ru", "Ru", "Ru", "Ru", "Ru", "Ru", "Ru", "Ru", "Ru", "Ru", "Ru", "Ru", "Ru", "Ru", "Ru", "Ru", "Ru", "Ru", "Ru", "Ru", "Ru", "Ru", "Ru", "Ru", "Ru", "Ru", "Ru", "Ru", "Ru", "Ru", "Ru", "Ru", "Ru", "Ru", "Ru", "Ru", "Ru", "Ru", "Ru", "Ru", "Ru", "Ru", "Ru", "Ru", "Ru", "Ru", "Ru", "Ru", "Ru", "Ru", "Ru", "Ru", "Ru", "Ru", "Ru", "Ru", "Ru", "Ru", "Ru", "Ru", "Ru", "Ru", "Ru", "Ru", "Ru", "Ru", "Ru", "Ru", "Ru", "Ru", "Ru", "Ru", "Ru", "Ru", "Ru", "Ru", "Ru", "Ru", "Ru", "Ru", "Ru", "Ru", "Ru", "Ru", "Ru", "Ru", "Ru", "Ru", "Ru", "Ru", "Ru", "Ru", "Ru", "Ru"], "cartesian_positions_angstrom": [[2.151, 6.448, -16.836], [-6.258, 7.994, -16.81], [1.147, 8.978, -16.81], [-3.709, 14.604, -16.818], [-1.67, 9.512, -16.804], [-4.456, 10.032, -16.834], [3.902, 8.476, -16.822], [-3.427, 7.468, -16.807], [-1.409, 2.391, -16.794], [-5.494, 12.55, -16.799], [0.365, 4.422, -16.793], [-2.674, 12.068, -16.796], [0.107, 11.547, -16.797], [-5.232, 5.423, -16.774], [-7.263, 10.522, -16.793], [-0.659, 6.957, -16.784], [-2.464, 4.944, -16.729], [-4.957, 7.013, -14.815], [2.389, 8.018, -14.791], [-3.223, 9.066, -14.785], [-1.13, 3.925, -14.766], [-0.392, 8.535, -14.779], [-3.465, 16.191, -14.764], [1.426, 10.49, -14.754], [-5.945, 9.539, -14.757], [-4.195, 11.576, -14.764], [0.696, 5.949, -14.746], [-5.276, 14.108, -14.758], [-1.427, 11.04, -14.743], [-2.48, 13.645, -14.716], [1.575, 3.437, -14.731], [-0.177, 1.381, -14.717], [-2.214, 6.517, -14.622], [-3.992, 4.473, -14.591], [-0.366, 7.023, -12.655], [-3.847, 14.741, -12.639], [-4.392, 10.02, -12.626], [0.149, 11.24, -12.636], [-7.257, 9.029, -12.62], [-0.022, 2.976, -12.587], [-2.572, 12.132, -12.579], [-4.051, 6.186, -12.56], [2.429, 9.298, -12.563], [2.057, 5.008, -12.542], [-6.178, 6.371, -10.588], [-2.109, 6.456, -10.543], [2.174, 8.412, -10.118], [-6.445, 12.78, -10.04], [-6.562, 8.788, -9.974], [-2.132, 12.618, -9.879], [-2.158, 8.886, -9.89], [-2.101, 4.059, -9.83], [0.066, 8.656, -8.49], [4.195, 8.675, -8.465], [-4.396, 13.047, -8.466], [0.116, 4.341, -8.422], [-4.244, 8.736, -8.345], [-4.191, 4.258, -8.302], [0.011, 2.16, -6.881], [0.024, 6.506, -6.9], [0.015, 10.75, -6.837], [-4.352, 6.504, -6.91], [-4.344, 10.887, -6.861], [-4.322, 15.168, -6.902], [-6.486, 6.486, -5.35], [-6.486, 10.809, -5.35], [2.162, 6.486, -5.35], [-2.162, 2.162, -5.35], [-2.162, 6.486, -5.35], [-2.162, 10.809, -5.35], [-6.486, 8.647, -3.822], [-6.486, 12.971, -3.822], [2.162, 8.647, -3.822], [-2.162, 4.324, -3.822], [-2.162, 8.647, -3.822], [-2.162, 12.971, -3.822], [-4.324, 4.324, -2.293], [-4.324, 8.647, -2.293], [-4.324, 12.971, -2.293], [4.324, 8.647, -2.293], [0.0, 4.324, -2.293], [0.0, 8.647, -2.293], [-4.324, 6.486, -0.764], [-4.324, 10.809, -0.764], [-4.324, 15.133, -0.764], [0.0, 2.162, -0.764], [0.0, 6.486, -0.764], [0.0, 10.809, -0.764], [-2.162, 2.162, 0.764], [-2.162, 6.486, 0.764], [-2.162, 10.809, 0.764], [-6.486, 6.486, 0.764], [-6.486, 10.809, 0.764], [2.162, 6.486, 0.764], [-2.162, 4.324, 2.293], [-2.162, 8.647, 2.293], [-2.162, 12.971, 2.293], [-6.486, 8.647, 2.293], [-6.486, 12.971, 2.293], [2.162, 8.647, 2.293], [4.324, 8.647, 3.822], [0.0, 4.324, 3.822], [0.0, 8.647, 3.822], [0.0, 12.971, 3.822], [-4.324, 8.647, 3.822], [-4.324, 12.971, 3.822], [0.0, 2.162, 5.35], [0.0, 6.486, 5.35], [0.0, 10.809, 5.35], [-4.324, 6.486, 5.35], [-4.324, 10.809, 5.35], [-4.324, 15.133, 5.35], [-6.491, 6.465, 6.813], [-6.476, 10.893, 6.923], [2.171, 6.468, 7.002], [2.133, 10.669, 6.934], [-2.14, 6.607, 6.85], [-2.158, 10.87, 6.839], [-6.609, 8.641, 8.281], [-1.811, 8.727, 8.356], [-2.532, 13.014, 8.348], [1.853, 4.359, 8.546], [-2.086, 4.212, 8.466], [2.398, 8.58, 8.573], [-4.225, 8.79, 8.988], [-4.508, 4.417, 9.19], [1.525, 8.114, 10.977], [-5.926, 13.411, 10.984], [-4.35, 10.885, 11.042], [-4.199, 6.833, 11.058], [-1.724, 3.478, 11.059], [-3.778, 15.288, 11.051], [-0.329, 10.991, 11.098], [-0.867, 6.439, 11.106], [-7.863, 10.213, 11.157], [-2.418, 7.453, 13.045], [-7.967, 8.382, 13.085], [-6.056, 10.47, 13.075], [-5.436, 15.065, 13.147], [-4.375, 12.5, 13.182], [0.548, 6.93, 13.2], [1.215, 11.481, 13.201], [-0.533, 9.438, 13.225], [-1.293, 4.878, 13.204], [-0.456, 2.424, 13.195], [-1.567, 11.988, 13.221], [-2.61, 14.527, 13.242], [1.46, 4.365, 13.199], [-4.172, 5.359, 13.24], [-3.389, 9.967, 13.26], [-5.132, 7.898, 13.241], [2.232, 8.956, 13.24], [-5.937, 12.012, 15.198], [3.502, 7.963, 15.223], [-4.145, 14.068, 15.246], [-2.086, 8.939, 15.232], [-1.087, 6.446, 15.258], [-7.713, 10.0, 15.245], [-0.333, 10.998, 15.265], [-6.689, 7.464, 15.235], [-3.863, 6.924, 15.253], [-2.847, 4.401, 15.242], [0.737, 8.462, 15.268], [-3.113, 11.523, 15.261], [-4.905, 9.484, 15.262], [1.715, 5.893, 15.255], [-0.058, 3.888, 15.273], [-1.332, 13.539, 15.284], [2.482, 10.497, 15.297], [-4.402, 12.513, 17.335], [-5.408, 15.063, 17.34], [2.242, 8.945, 17.377], [0.451, 6.914, 17.352], [-0.574, 9.454, 17.363], [-1.588, 12.004, 17.356], [-2.616, 14.554, 17.35], [-7.943, 8.445, 17.344], [-0.291, 2.336, 17.359], [1.199, 11.504, 17.347], [-4.114, 5.393, 17.375], [-5.148, 7.926, 17.348], [-6.181, 10.483, 17.341], [1.488, 4.37, 17.376], [-1.341, 4.89, 17.349], [-2.35, 7.432, 17.351], [-3.352, 9.965, 17.355], [-4.143, 14.058, 19.463], [3.501, 7.953, 19.474], [-1.846, 1.855, 19.458], [0.701, 8.459, 19.467], [-0.322, 11.007, 19.475], [-1.336, 13.554, 19.465], [-6.681, 7.446, 19.457], [-7.695, 9.993, 19.476], [-0.064, 3.891, 19.466], [-2.858, 4.394, 19.463], [-3.874, 6.942, 19.471], [-4.898, 9.48, 19.453], [-5.912, 12.02, 19.468], [1.722, 5.924, 19.471], [-1.089, 6.432, 19.477], [-2.099, 8.973, 19.465], [-3.124, 11.518, 19.464], [-4.385, 12.517, 21.577], [-5.405, 15.057, 21.581], [2.218, 8.952, 21.569], [0.441, 6.918, 21.577], [-0.561, 9.459, 21.583], [-1.588, 12.003, 21.571], [-2.613, 14.549, 21.577], [-7.941, 8.439, 21.569], [-0.323, 2.345, 21.573], [1.211, 11.503, 21.578], [-4.123, 5.394, 21.584], [-5.149, 7.934, 21.568], [-6.164, 10.481, 21.57], [1.465, 4.371, 21.588], [-1.331, 4.888, 21.571], [-2.344, 7.429, 21.582], [-3.371, 9.971, 21.584], [-4.135, 14.065, 23.693], [3.474, 7.961, 23.687], [-1.859, 1.847, 23.681], [0.709, 8.452, 23.704], [-0.312, 11.009, 23.686], [-1.34, 13.557, 23.678], [-6.671, 7.439, 23.688], [-7.702, 9.994, 23.66], [-0.077, 3.889, 23.698], [-2.855, 4.399, 23.689], [-3.877, 6.942, 23.689], [-4.9, 9.484, 23.68], [-5.916, 12.024, 23.698], [1.691, 5.933, 23.684], [-1.078, 6.435, 23.719], [-2.102, 8.971, 23.688], [-3.126, 11.519, 23.691]]}}, {"contact_face": "(10-10)", "contact_strains_percent": [1.4, -4.0], "area_angstrom2": 112.2, "formula": "Ru119Te50Zn41", "electron_barrier_eV": 1.41, "hole_barrier_eV": 0.55, "interface_energy_J_per_m2": 1.82, "rough_electron_barriers_at_the_semiconductors_upper_and_lower_faces_from_the_field_in_its_middle_eV": [1.76, 1.06], "depth_of_the_deepest_atom_whose_bonding_differs_from_the_bulks_angstrom": 4.6, "k_mesh": [4, 2, 1], "largest_force_eV_per_angstrom": 0.105, "relaxation_settled": true, "thickest_mixed_layer_angstrom": 0.1, "contact_atoms": 119, "contact_atoms_over_3.6_angstrom_from_the_semiconductors": 76, "structure_from_the_learned_potential": {"lattice_angstrom": [[8.647, 0.0, 0.0], [0.0, 12.971, 0.0], [4.137, -3.468, 37.281]], "species": ["Ru", "Ru", "Ru", "Ru", "Ru", "Ru", "Ru", "Ru", "Ru", "Ru", "Ru", "Ru", "Ru", "Ru", "Ru", "Ru", "Ru", "Ru", "Ru", "Ru", "Ru", "Ru", "Ru", "Ru", "Ru", "Ru", "Ru", "Ru", "Ru", "Ru", "Ru", "Ru", "Ru", "Ru", "Ru", "Ru", "Ru", "Ru", "Ru", "Ru", "Ru", "Te", "Te", "Te", "Te", "Te", "Te", "Te", "Zn", "Zn", "Zn", "Zn", "Zn", "Zn", "Te", "Te", "Te", "Te", "Te", "Te", "Zn", "Zn", "Zn", "Zn", "Zn", "Zn", "Te", "Te", "Te", "Te", "Te", "Te", "Zn", "Zn", "Zn", "Zn", "Zn", "Zn", "Te", "Te", "Te", "Te", "Te", "Te", "Zn", "Zn", "Zn", "Zn", "Zn", "Zn", "Te", "Te", "Te", "Te", "Te", "Te", "Zn", "Zn", "Zn", "Zn", "Zn", "Zn", "Te", "Te", "Te", "Te", "Te", "Te", "Zn", "Zn", "Zn", "Zn", "Zn", "Zn", "Te", "Te", "Te", "Te", "Te", "Te", "Zn", "Zn", "Zn", "Zn", "Te", "Te", "Te", "Te", "Te", "Te", "Te", "Ru", "Ru", "Ru", "Ru", "Ru", "Ru", "Zn", "Ru", "Ru", "Ru", "Ru", "Ru", "Ru", "Ru", "Ru", "Ru", "Ru", "Ru", "Ru", "Ru", "Ru", "Ru", "Ru", "Ru", "Ru", "Ru", "Ru", "Ru", "Ru", "Ru", "Ru", "Ru", "Ru", "Ru", "Ru", "Ru", "Ru", "Ru", "Ru", "Ru", "Ru", "Ru", "Ru", "Ru", "Ru", "Ru", "Ru", "Ru", "Ru", "Ru", "Ru", "Ru", "Ru", "Ru", "Ru", "Ru", "Ru", "Ru", "Ru", "Ru", "Ru", "Ru", "Ru", "Ru", "Ru", "Ru", "Ru", "Ru", "Ru", "Ru", "Ru", "Ru", "Ru", "Ru", "Ru", "Ru", "Ru", "Ru", "Ru"], "cartesian_positions_angstrom": [[6.554, 11.197, -14.874], [6.553, 0.844, -14.864], [6.558, 8.627, -14.86], [2.231, 3.453, -14.846], [2.226, 0.857, -14.839], [2.231, 6.032, -14.818], [2.229, 8.627, -14.822], [6.553, 3.444, -14.822], [6.555, 6.028, -14.806], [2.229, 11.214, -14.804], [4.385, 12.519, -14.045], [0.071, 12.516, -14.039], [4.387, 2.143, -14.027], [4.374, 4.732, -14.0], [0.074, 7.338, -14.01], [0.071, 2.141, -14.017], [4.392, 7.336, -14.005], [0.074, 4.734, -14.0], [4.398, 9.924, -13.988], [0.064, 9.924, -13.987], [6.555, 12.507, -12.648], [2.242, 2.194, -12.561], [6.563, 7.375, -12.556], [6.567, 9.905, -12.527], [6.546, 2.089, -12.525], [6.544, 4.725, -12.539], [2.239, 7.304, -12.528], [2.226, 12.52, -12.536], [2.233, 9.935, -12.49], [2.255, 4.73, -12.462], [4.385, 0.846, -11.738], [0.092, 0.842, -11.734], [0.013, 6.033, -11.69], [4.442, 6.021, -11.653], [8.643, 3.424, -11.671], [4.449, 11.261, -11.652], [8.64, 11.258, -11.622], [4.388, 8.626, -11.63], [0.141, 8.623, -11.546], [4.473, 3.448, -11.547], [6.561, 0.169, -10.257], [2.224, 11.254, -10.123], [2.301, 1.406, -10.093], [6.558, 6.629, -10.07], [2.352, 7.985, -9.995], [6.458, 10.502, -9.991], [6.598, 2.806, -9.944], [1.544, 4.732, -9.912], [4.298, 4.583, -9.112], [8.477, 8.657, -8.796], [4.495, 8.746, -8.374], [8.035, -0.092, -8.324], [5.015, 0.233, -8.317], [8.326, 4.224, -8.064], [4.317, 2.361, -6.908], [4.341, 6.458, -6.987], [4.325, 10.927, -6.888], [0.021, 2.023, -6.791], [-0.042, 6.553, -6.9], [8.66, 10.701, -6.917], [6.486, 10.809, -5.35], [6.486, 2.162, -5.35], [6.486, 6.486, -5.35], [2.162, 10.809, -5.35], [2.162, 2.162, -5.35], [2.162, 6.486, -5.35], [6.486, 12.971, -3.822], [6.486, 4.324, -3.822], [6.486, 8.647, -3.822], [2.162, 12.971, -3.822], [2.162, 4.324, -3.822], [2.162, 8.647, -3.822], [0.0, 8.647, -2.293], [0.0, 0.0, -2.293], [0.0, 4.324, -2.293], [4.324, 8.647, -2.293], [4.324, 0.0, -2.293], [4.324, 4.324, -2.293], [0.0, 10.809, -0.764], [0.0, 2.162, -0.764], [0.0, 6.486, -0.764], [4.324, 10.809, -0.764], [4.324, 2.162, -0.764], [4.324, 6.486, -0.764], [2.162, 6.486, 0.764], [2.162, 10.809, 0.764], [2.162, 2.162, 0.764], [6.486, 6.486, 0.764], [6.486, 10.809, 0.764], [6.486, 2.162, 0.764], [2.162, 8.647, 2.293], [2.162, 12.971, 2.293], [2.162, 4.324, 2.293], [6.486, 8.647, 2.293], [6.486, 12.971, 2.293], [6.486, 4.324, 2.293], [4.324, 4.324, 3.822], [4.324, 8.647, 3.822], [4.324, 0.0, 3.822], [8.647, 4.324, 3.822], [8.647, 8.647, 3.822], [8.647, 0.0, 3.822], [4.324, 6.486, 5.35], [4.324, 10.809, 5.35], [4.324, 2.162, 5.35], [8.647, 6.486, 5.35], [8.647, 10.809, 5.35], [8.647, 2.162, 5.35], [6.493, 2.022, 6.868], [6.496, 6.591, 6.859], [6.481, 10.864, 6.87], [2.159, 2.149, 6.94], [2.158, 6.478, 6.908], [2.163, 10.814, 6.906], [6.713, 8.707, 8.394], [6.213, 12.949, 8.486], [1.971, 8.636, 8.435], [2.339, 12.95, 8.476], [1.905, 4.338, 8.472], [6.59, 4.305, 8.366], [4.346, 8.654, 9.249], [8.602, 12.916, 9.326], [4.24, 4.307, 9.422], [7.268, 4.244, 10.913], [4.803, 6.523, 11.228], [8.6, 1.907, 11.326], [8.492, 10.961, 11.362], [4.238, 2.25, 11.366], [4.177, 10.448, 11.445], [8.486, 7.622, 11.461], [1.971, 5.08, 12.597], [6.4, 2.568, 12.936], [2.032, 2.478, 12.961], [1.996, 10.374, 12.996], [6.384, 10.368, 13.0], [2.03, 7.771, 13.011], [6.359, 12.942, 13.017], [2.07, 12.926, 13.007], [6.36, 7.77, 13.024], [6.338, 5.165, 13.018], [4.182, 9.064, 13.801], [4.206, 3.851, 13.803], [4.165, 6.451, 13.82], [8.507, 3.868, 13.843], [8.529, 9.048, 13.835], [4.226, 11.686, 13.854], [8.498, 6.423, 13.854], [4.23, 1.224, 13.862], [8.519, 1.227, 13.88], [8.519, 11.692, 13.883], [6.356, 3.857, 15.313], [6.369, 11.649, 15.325], [6.37, 1.265, 15.327], [2.039, 9.052, 15.316], [6.353, 9.057, 15.326], [6.351, 6.468, 15.335], [2.038, 3.854, 15.361], [2.04, 1.262, 15.377], [2.027, 6.462, 15.374], [2.038, 11.649, 15.382], [4.193, 5.153, 16.12], [4.202, 10.343, 16.127], [4.21, 2.568, 16.125], [8.509, 7.76, 16.126], [8.515, 2.567, 16.138], [4.199, 7.757, 16.133], [8.52, 10.345, 16.148], [8.517, 5.141, 16.146], [4.201, 12.942, 16.161], [8.529, 12.945, 16.183], [6.357, 5.157, 17.7], [2.038, 5.157, 17.709], [6.359, 7.756, 17.7], [2.035, 7.747, 17.675], [6.362, 10.35, 17.714], [2.04, 10.352, 17.69], [6.363, 12.946, 17.712], [2.044, 12.943, 17.726], [6.362, 2.568, 17.713], [2.042, 2.569, 17.672], [8.518, 6.456, 18.514], [4.202, 6.457, 18.514], [8.526, 9.049, 18.522], [4.196, 9.048, 18.519], [8.522, 11.643, 18.533], [4.205, 11.642, 18.526], [8.526, 1.276, 18.534], [4.202, 1.276, 18.527], [8.522, 3.862, 18.534], [4.202, 3.862, 18.53], [6.364, 6.455, 20.069], [2.038, 6.457, 20.054], [6.364, 9.05, 20.072], [2.039, 9.048, 20.069], [6.363, 11.65, 20.075], [2.042, 11.645, 20.069], [6.364, 1.274, 20.067], [2.043, 1.275, 20.083], [6.365, 3.863, 20.087], [2.04, 3.859, 20.082], [8.519, 7.748, 20.882], [4.208, 7.747, 20.885], [8.524, 10.35, 20.889], [4.204, 10.347, 20.884], [8.53, 12.948, 20.886], [4.199, 12.945, 20.883], [8.528, 2.564, 20.913], [4.202, 2.568, 20.908], [8.524, 5.162, 20.894], [4.205, 5.164, 20.887]]}, "structure_relaxed_in_r2scan": {"lattice_angstrom": [[8.647, 0.0, 0.0], [0.0, 12.971, 0.0], [4.151, -3.478, 37.289]], "species": ["Ru", "Ru", "Ru", "Ru", "Ru", "Ru", "Ru", "Ru", "Ru", "Ru", "Ru", "Ru", "Ru", "Ru", "Ru", "Ru", "Ru", "Ru", "Ru", "Ru", "Ru", "Ru", "Ru", "Ru", "Ru", "Ru", "Ru", "Ru", "Ru", "Ru", "Ru", "Ru", "Ru", "Ru", "Ru", "Ru", "Ru", "Ru", "Ru", "Ru", "Ru", "Te", "Te", "Te", "Te", "Te", "Te", "Te", "Zn", "Zn", "Zn", "Zn", "Zn", "Zn", "Te", "Te", "Te", "Te", "Te", "Te", "Zn", "Zn", "Zn", "Zn", "Zn", "Zn", "Te", "Te", "Te", "Te", "Te", "Te", "Zn", "Zn", "Zn", "Zn", "Zn", "Zn", "Te", "Te", "Te", "Te", "Te", "Te", "Zn", "Zn", "Zn", "Zn", "Zn", "Zn", "Te", "Te", "Te", "Te", "Te", "Te", "Zn", "Zn", "Zn", "Zn", "Zn", "Zn", "Te", "Te", "Te", "Te", "Te", "Te", "Zn", "Zn", "Zn", "Zn", "Zn", "Zn", "Te", "Te", "Te", "Te", "Te", "Te", "Zn", "Zn", "Zn", "Zn", "Te", "Te", "Te", "Te", "Te", "Te", "Te", "Ru", "Ru", "Ru", "Ru", "Ru", "Ru", "Zn", "Ru", "Ru", "Ru", "Ru", "Ru", "Ru", "Ru", "Ru", "Ru", "Ru", "Ru", "Ru", "Ru", "Ru", "Ru", "Ru", "Ru", "Ru", "Ru", "Ru", "Ru", "Ru", "Ru", "Ru", "Ru", "Ru", "Ru", "Ru", "Ru", "Ru", "Ru", "Ru", "Ru", "Ru", "Ru", "Ru", "Ru", "Ru", "Ru", "Ru", "Ru", "Ru", "Ru", "Ru", "Ru", "Ru", "Ru", "Ru", "Ru", "Ru", "Ru", "Ru", "Ru", "Ru", "Ru", "Ru", "Ru", "Ru", "Ru", "Ru", "Ru", "Ru", "Ru", "Ru", "Ru", "Ru", "Ru", "Ru", "Ru", "Ru", "Ru", "Ru"], "cartesian_positions_angstrom": [[6.538, 11.215, -14.874], [6.541, 0.853, -14.846], [6.548, 8.635, -14.843], [2.215, 3.457, -14.834], [2.214, 0.865, -14.822], [2.209, 6.038, -14.799], [2.22, 8.634, -14.811], [6.53, 3.46, -14.812], [6.529, 6.036, -14.8], [2.215, 11.223, -14.791], [4.373, 12.525, -14.028], [0.061, 12.521, -14.026], [4.37, 2.152, -13.993], [4.36, 4.739, -13.986], [0.058, 7.348, -13.972], [0.059, 2.153, -13.986], [4.369, 7.35, -13.968], [0.054, 4.741, -13.999], [4.386, 9.929, -13.966], [0.054, 9.928, -13.969], [6.549, 12.531, -12.64], [2.221, 2.205, -12.566], [6.531, 7.397, -12.542], [6.555, 9.907, -12.532], [6.52, 2.108, -12.521], [6.503, 4.74, -12.524], [2.219, 7.331, -12.522], [2.212, 12.538, -12.518], [2.22, 9.932, -12.487], [2.215, 4.746, -12.455], [4.374, 0.855, -11.682], [0.074, 0.863, -11.664], [-0.047, 6.03, -11.674], [4.43, 6.037, -11.607], [8.609, 3.44, -11.67], [4.433, 11.285, -11.647], [8.633, 11.289, -11.629], [4.385, 8.642, -11.524], [0.106, 8.63, -11.484], [4.448, 3.452, -11.522], [6.538, 0.199, -10.252], [2.209, 11.213, -10.147], [2.307, 1.45, -10.081], [6.539, 6.759, -10.06], [2.344, 7.884, -9.989], [6.483, 10.553, -10.018], [6.582, 2.813, -9.936], [1.463, 4.734, -9.918], [4.28, 4.683, -9.16], [8.479, 8.732, -8.805], [4.616, 8.733, -8.553], [7.995, -0.067, -8.297], [5.043, 0.185, -8.243], [8.287, 4.255, -7.972], [4.317, 2.348, -6.899], [4.337, 6.47, -7.011], [4.33, 10.858, -6.908], [0.019, 2.026, -6.779], [-0.042, 6.6, -6.894], [8.664, 10.718, -6.914], [6.486, 10.809, -5.35], [6.486, 2.162, -5.35], [6.486, 6.486, -5.35], [2.162, 10.809, -5.35], [2.162, 2.162, -5.35], [2.162, 6.486, -5.35], [6.486, 12.971, -3.822], [6.486, 4.324, -3.822], [6.486, 8.647, -3.822], [2.162, 12.971, -3.822], [2.162, 4.324, -3.822], [2.162, 8.647, -3.822], [0.0, 8.647, -2.293], [0.0, 0.0, -2.293], [0.0, 4.324, -2.293], [4.324, 8.647, -2.293], [4.324, 0.0, -2.293], [4.324, 4.324, -2.293], [0.0, 10.809, -0.764], [0.0, 2.162, -0.764], [0.0, 6.486, -0.764], [4.324, 10.809, -0.764], [4.324, 2.162, -0.764], [4.324, 6.486, -0.764], [2.162, 6.486, 0.764], [2.162, 10.809, 0.764], [2.162, 2.162, 0.764], [6.486, 6.486, 0.764], [6.486, 10.809, 0.764], [6.486, 2.162, 0.764], [2.162, 8.647, 2.293], [2.162, 12.971, 2.293], [2.162, 4.324, 2.293], [6.486, 8.647, 2.293], [6.486, 12.971, 2.293], [6.486, 4.324, 2.293], [4.324, 4.324, 3.822], [4.324, 8.647, 3.822], [4.324, 0.0, 3.822], [8.647, 4.324, 3.822], [8.647, 8.647, 3.822], [8.647, 0.0, 3.822], [4.324, 6.486, 5.35], [4.324, 10.809, 5.35], [4.324, 2.162, 5.35], [8.647, 6.486, 5.35], [8.647, 10.809, 5.35], [8.647, 2.162, 5.35], [6.494, 1.998, 6.863], [6.489, 6.624, 6.847], [6.483, 10.867, 6.861], [2.154, 2.146, 6.948], [2.162, 6.487, 6.911], [2.163, 10.837, 6.906], [6.733, 8.714, 8.391], [6.215, 12.935, 8.484], [1.951, 8.652, 8.423], [2.344, 12.958, 8.493], [1.876, 4.351, 8.474], [6.58, 4.312, 8.333], [4.344, 8.703, 9.16], [8.602, 12.903, 9.33], [4.228, 4.273, 9.363], [7.232, 4.221, 10.872], [4.803, 6.536, 11.25], [8.592, 1.901, 11.34], [8.492, 10.914, 11.402], [4.239, 2.301, 11.401], [4.184, 10.398, 11.483], [8.483, 7.478, 11.441], [2.015, 5.096, 12.86], [6.412, 2.564, 12.934], [2.033, 2.476, 12.953], [2.0, 10.374, 13.011], [6.395, 10.356, 12.994], [2.038, 7.791, 12.962], [6.357, 12.941, 13.023], [2.071, 12.929, 13.018], [6.383, 7.766, 13.018], [6.36, 5.162, 13.007], [4.194, 9.07, 13.841], [4.26, 3.836, 13.837], [4.218, 6.474, 13.84], [8.472, 3.861, 13.887], [8.529, 9.045, 13.855], [4.247, 11.69, 13.878], [8.48, 6.436, 13.876], [4.256, 1.224, 13.884], [8.507, 1.223, 13.902], [8.504, 11.703, 13.902], [6.36, 3.868, 15.367], [6.372, 11.648, 15.354], [6.378, 1.267, 15.352], [2.044, 9.047, 15.326], [6.355, 9.041, 15.341], [6.35, 6.464, 15.372], [2.036, 3.859, 15.397], [2.04, 1.256, 15.399], [2.045, 6.462, 15.399], [2.038, 11.66, 15.405], [4.22, 5.16, 16.149], [4.196, 10.342, 16.151], [4.207, 2.568, 16.152], [8.53, 7.761, 16.152], [8.532, 2.567, 16.178], [4.2, 7.761, 16.179], [8.526, 10.334, 16.168], [8.507, 5.142, 16.177], [4.217, 12.942, 16.198], [8.52, 12.944, 16.223], [6.359, 5.153, 17.728], [2.044, 5.155, 17.712], [6.366, 7.757, 17.724], [2.04, 7.749, 17.707], [6.362, 10.349, 17.729], [2.042, 10.352, 17.702], [6.364, 12.946, 17.741], [2.041, 12.945, 17.751], [6.363, 2.566, 17.739], [2.047, 2.562, 17.702], [8.52, 6.453, 18.552], [4.208, 6.455, 18.552], [8.526, 9.05, 18.55], [4.204, 9.05, 18.55], [8.521, 11.644, 18.56], [4.208, 11.645, 18.554], [8.522, 1.27, 18.572], [4.208, 1.271, 18.559], [8.525, 3.862, 18.558], [4.202, 3.86, 18.551], [6.369, 6.453, 20.1], [2.038, 6.457, 20.078], [6.367, 9.05, 20.085], [2.04, 9.047, 20.079], [6.361, 11.645, 20.089], [2.04, 11.643, 20.08], [6.359, 1.275, 20.087], [2.045, 1.272, 20.101], [6.362, 3.861, 20.098], [2.04, 3.863, 20.093], [8.52, 7.747, 20.908], [4.213, 7.745, 20.908], [8.528, 10.348, 20.917], [4.2, 10.344, 20.908], [8.527, 12.947, 20.916], [4.194, 12.941, 20.91], [8.528, 2.566, 20.932], [4.202, 2.573, 20.926], [8.528, 5.156, 20.925], [4.205, 5.16, 20.914]]}}, {"contact_face": "(10-10)", "contact_strains_percent": [1.1, -3.8], "area_angstrom2": 112.2, "formula": "Ru122Te54Zn48", "electron_barrier_eV": 1.38, "hole_barrier_eV": 0.58, "interface_energy_J_per_m2": 1.83, "rough_electron_barriers_at_the_semiconductors_upper_and_lower_faces_from_the_field_in_its_middle_eV": [1.2, 1.56], "k_mesh": [4, 2, 1], "largest_force_eV_per_angstrom": 0.051, "relaxation_settled": true, "thickest_mixed_layer_angstrom": 0.1, "contact_atoms": 122, "contact_atoms_over_3.6_angstrom_from_the_semiconductors": 81, "structure_from_the_learned_potential": {"lattice_angstrom": [[-8.647, 0.0, 0.0], [-4.324, -12.971, 0.0], [-1.632, -0.255, 40.243]], "species": ["Ru", "Ru", "Ru", "Ru", "Ru", "Ru", "Ru", "Ru", "Ru", "Ru", "Ru", "Ru", "Ru", "Ru", "Ru", "Ru", "Ru", "Ru", "Ru", "Ru", "Ru", "Ru", "Ru", "Ru", "Ru", "Ru", "Ru", "Ru", "Ru", "Ru", "Ru", "Ru", "Ru", "Ru", "Ru", "Ru", "Ru", "Ru", "Ru", "Ru", "Te", "Te", "Ru", "Te", "Zn", "Te", "Zn", "Te", "Te", "Zn", "Zn", "Zn", "Zn", "Te", "Te", "Te", "Te", "Te", "Te", "Zn", "Zn", "Zn", "Zn", "Zn", "Zn", "Te", "Te", "Te", "Te", "Te", "Te", "Zn", "Zn", "Zn", "Zn", "Zn", "Zn", "Te", "Te", "Te", "Te", "Te", "Te", "Zn", "Zn", "Zn", "Zn", "Zn", "Zn", "Te", "Te", "Te", "Te", "Te", "Te", "Zn", "Zn", "Zn", "Zn", "Zn", "Zn", "Te", "Te", "Te", "Te", "Te", "Te", "Zn", "Zn", "Zn", "Zn", "Zn", "Zn", "Te", "Te", "Te", "Te", "Te", "Te", "Zn", "Zn", "Zn", "Zn", "Zn", "Zn", "Te", "Te", "Te", "Te", "Te", "Te", "Zn", "Zn", "Zn", "Te", "Zn", "Zn", "Te", "Te", "Ru", "Te", "Te", "Te", "Zn", "Ru", "Ru", "Ru", "Ru", "Ru", "Ru", "Ru", "Ru", "Ru", "Ru", "Ru", "Ru", "Ru", "Ru", "Ru", "Ru", "Ru", "Ru", "Ru", "Ru", "Ru", "Ru", "Ru", "Ru", "Ru", "Ru", "Ru", "Ru", "Ru", "Ru", "Ru", "Ru", "Ru", "Ru", "Ru", "Ru", "Ru", "Ru", "Ru", "Ru", "Ru", "Ru", "Ru", "Ru", "Ru", "Ru", "Ru", "Ru", "Ru", "Ru", "Ru", "Ru", "Ru", "Ru", "Ru", "Ru", "Ru", "Ru", "Ru", "Ru", "Ru", "Ru", "Ru", "Ru", "Ru", "Ru", "Ru", "Ru", "Ru", "Ru", "Ru", "Ru", "Ru", "Ru", "Ru", "Ru", "Ru", "Ru", "Ru", "Ru"], "cartesian_positions_angstrom": [[-7.29, -12.418, -17.846], [-2.094, -2.05, -17.828], [-9.88, -4.623, -17.816], [-8.158, -9.802, -17.803], [-6.854, -0.76, -17.791], [-5.122, -5.936, -17.788], [-4.249, -8.532, -17.781], [-5.992, -3.336, -17.791], [-9.015, -7.236, -17.778], [-12.033, -11.109, -17.769], [-0.58, -0.08, -17.048], [-5.758, -10.479, -17.038], [-3.618, -3.99, -17.034], [-9.675, -11.786, -17.035], [-4.482, -1.398, -17.03], [-7.499, -5.274, -17.025], [-2.746, -6.574, -17.009], [-6.617, -7.873, -17.005], [-8.362, -2.692, -17.017], [-10.532, -9.176, -16.963], [-7.73, -11.118, -15.6], [-2.536, -0.767, -15.578], [-9.432, -5.877, -15.532], [-1.667, -3.344, -15.534], [-5.566, -4.62, -15.49], [-8.547, -8.538, -15.48], [-4.683, -7.274, -15.469], [-6.423, -2.053, -15.466], [-11.58, -12.458, -15.452], [-3.831, -9.819, -15.417], [-8.865, -1.373, -14.723], [-5.412, -11.83, -14.684], [-3.202, -5.26, -14.654], [-6.238, -9.214, -14.618], [-4.828, -0.126, -14.622], [-4.003, -2.689, -14.595], [-7.037, -6.587, -14.572], [-10.049, -10.458, -14.57], [-10.87, -7.838, -14.556], [-7.947, -3.939, -14.52], [-12.082, -11.314, -13.071], [-7.657, -11.04, -13.017], [-2.48, -0.749, -13.04], [-9.128, -6.322, -12.975], [-5.88, -4.457, -12.959], [-4.164, -7.0, -12.905], [-2.216, -3.611, -12.925], [-4.9, -1.551, -12.438], [-8.485, -2.32, -12.389], [-10.351, -9.116, -12.367], [-6.786, -8.006, -12.371], [-2.27, -2.133, -10.748], [-6.645, -2.058, -10.285], [-6.429, -4.571, -10.067], [-6.449, -12.721, -9.963], [-2.265, -4.556, -10.021], [-6.524, -8.789, -9.954], [-10.744, -8.505, -9.92], [-10.817, -12.598, -9.747], [-4.323, -8.656, -8.541], [-8.715, -4.403, -8.496], [-8.625, -8.651, -8.431], [-4.334, -4.388, -8.378], [-8.597, -12.919, -8.356], [-4.351, -12.923, -8.306], [-8.643, -6.488, -6.878], [-8.651, -2.213, -6.925], [-4.324, -6.544, -6.879], [-4.32, -2.176, -6.9], [-8.631, -10.773, -6.83], [-4.343, -10.738, -6.851], [-6.486, -10.809, -5.35], [-6.486, -6.486, -5.35], [-10.809, -10.809, -5.35], [-2.162, -6.486, -5.35], [-2.162, -2.162, -5.35], [-6.486, -2.162, -5.35], [-6.486, -8.647, -3.822], [-6.486, -4.324, -3.822], [-10.809, -8.647, -3.822], [-2.162, -4.324, -3.822], [-2.162, 0.0, -3.822], [-6.486, 0.0, -3.822], [-4.324, -12.971, -2.293], [-4.324, -8.647, -2.293], [-8.647, -12.971, -2.293], [-8.647, -8.647, -2.293], [-8.647, -4.324, -2.293], [-4.324, -4.324, -2.293], [-4.324, -10.809, -0.764], [-4.324, -6.486, -0.764], [-8.647, -10.809, -0.764], [-8.647, -6.486, -0.764], [-8.647, -2.162, -0.764], [-4.324, -2.162, -0.764], [-6.486, -2.162, 0.764], [-10.809, -10.809, 0.764], [-2.162, -2.162, 0.764], [-6.486, -10.809, 0.764], [-6.486, -6.486, 0.764], [-2.162, -6.486, 0.764], [-6.486, 0.0, 2.293], [-10.809, -8.647, 2.293], [-2.162, 0.0, 2.293], [-6.486, -8.647, 2.293], [-6.486, -4.324, 2.293], [-2.162, -4.324, 2.293], [-4.324, -4.324, 3.822], [-8.647, -12.971, 3.822], [-8.647, -4.324, 3.822], [-4.324, -12.971, 3.822], [-4.324, -8.647, 3.822], [-8.647, -8.647, 3.822], [-4.324, -2.162, 5.35], [-8.647, -10.809, 5.35], [-8.647, -2.162, 5.35], [-4.324, -10.809, 5.35], [-4.324, -6.486, 5.35], [-8.647, -6.486, 5.35], [-10.818, -6.456, 6.828], [-2.179, -2.051, 6.899], [-6.477, -6.575, 6.828], [-6.478, -2.193, 6.89], [-10.802, -10.858, 6.892], [-6.485, -10.793, 6.93], [-6.289, -4.418, 8.282], [-6.622, -8.637, 8.418], [-10.735, -8.615, 8.344], [-2.417, -4.268, 8.384], [-10.826, -13.001, 8.49], [-2.135, 0.013, 8.579], [-8.639, -4.491, 9.158], [-4.36, -8.633, 9.634], [-8.684, -12.829, 10.099], [-8.612, -2.146, 10.731], [-9.697, -8.669, 10.741], [-2.508, -3.457, 10.984], [-11.937, -10.753, 11.28], [-8.715, -6.212, 11.292], [-6.637, -0.334, 11.294], [-5.539, -2.818, 11.309], [-4.515, -6.457, 11.327], [-7.501, -10.342, 11.349], [-2.212, -0.642, 11.395], [-8.835, -12.682, 12.825], [-7.613, -3.569, 12.886], [-9.809, -10.056, 12.881], [-10.614, -7.475, 12.928], [-6.712, -6.205, 12.97], [-5.919, -8.815, 12.995], [-2.918, -4.92, 12.992], [-3.646, -2.296, 12.987], [-8.562, -0.979, 13.038], [-5.081, -11.396, 13.048], [-6.095, -1.581, 13.694], [-11.25, -12.083, 13.753], [-3.522, -9.41, 13.805], [-1.341, -2.986, 13.804], [-9.146, -5.503, 13.814], [-8.269, -8.146, 13.832], [-5.245, -4.243, 13.827], [-4.351, -6.904, 13.882], [-7.444, -10.75, 13.897], [-2.229, -0.333, 13.89], [-8.025, -2.297, 15.295], [-10.225, -8.785, 15.32], [-7.188, -4.894, 15.329], [-4.185, -1.001, 15.329], [-5.468, -10.082, 15.339], [-3.292, -3.6, 15.339], [-6.317, -7.492, 15.349], [-9.375, -11.392, 15.358], [-4.58, -12.653, 15.354], [-2.421, -6.191, 15.373], [-8.697, -6.847, 16.11], [-1.773, -1.655, 16.112], [-5.672, -2.966, 16.116], [-4.809, -5.54, 16.122], [-11.736, -10.71, 16.125], [-9.556, -4.228, 16.118], [-6.544, -0.355, 16.113], [-7.85, -9.421, 16.129], [-3.941, -8.156, 16.142], [-6.978, -12.036, 16.16], [-8.482, -1.007, 17.694], [-8.926, -12.676, 17.702], [-5.03, -11.367, 17.719], [-7.621, -3.596, 17.702], [-3.727, -2.295, 17.685], [-10.642, -7.488, 17.697], [-6.756, -6.192, 17.7], [-2.86, -4.895, 17.697], [-9.785, -10.078, 17.696], [-5.894, -8.785, 17.713], [-1.351, -2.949, 18.494], [-6.107, -1.652, 18.486], [-2.212, -0.356, 18.497], [-9.13, -5.542, 18.497], [-5.242, -4.242, 18.489], [-3.509, -9.433, 18.509], [-8.27, -8.132, 18.506], [-4.375, -6.841, 18.503], [-11.301, -12.028, 18.49], [-7.408, -10.726, 18.507], [-8.052, -2.301, 20.062], [-4.159, -1.002, 20.056], [-4.593, -12.675, 20.076], [-7.186, -4.894, 20.071], [-3.298, -3.596, 20.053], [-10.215, -8.78, 20.072], [-6.32, -7.487, 20.077], [-2.429, -6.193, 20.073], [-9.357, -11.372, 20.064], [-5.455, -10.076, 20.077], [-9.564, -4.245, 20.861], [-5.678, -2.946, 20.858], [-1.777, -1.656, 20.864], [-8.699, -6.841, 20.881], [-4.809, -5.544, 20.869], [-11.732, -10.724, 20.873], [-7.834, -9.427, 20.872], [-3.941, -8.138, 20.884], [-6.546, -0.36, 20.863], [-6.967, -12.016, 20.857]]}, "structure_relaxed_in_r2scan": {"lattice_angstrom": [[-8.647, 0.0, 0.0], [-4.324, -12.971, 0.0], [-1.636, -0.269, 40.274]], "species": ["Ru", "Ru", "Ru", "Ru", "Ru", "Ru", "Ru", "Ru", "Ru", "Ru", "Ru", "Ru", "Ru", "Ru", "Ru", "Ru", "Ru", "Ru", "Ru", "Ru", "Ru", "Ru", "Ru", "Ru", "Ru", "Ru", "Ru", "Ru", "Ru", "Ru", "Ru", "Ru", "Ru", "Ru", "Ru", "Ru", "Ru", "Ru", "Ru", "Ru", "Te", "Te", "Ru", "Te", "Zn", "Te", "Zn", "Te", "Te", "Zn", "Zn", "Zn", "Zn", "Te", "Te", "Te", "Te", "Te", "Te", "Zn", "Zn", "Zn", "Zn", "Zn", "Zn", "Te", "Te", "Te", "Te", "Te", "Te", "Zn", "Zn", "Zn", "Zn", "Zn", "Zn", "Te", "Te", "Te", "Te", "Te", "Te", "Zn", "Zn", "Zn", "Zn", "Zn", "Zn", "Te", "Te", "Te", "Te", "Te", "Te", "Zn", "Zn", "Zn", "Zn", "Zn", "Zn", "Te", "Te", "Te", "Te", "Te", "Te", "Zn", "Zn", "Zn", "Zn", "Zn", "Zn", "Te", "Te", "Te", "Te", "Te", "Te", "Zn", "Zn", "Zn", "Zn", "Zn", "Zn", "Te", "Te", "Te", "Te", "Te", "Te", "Zn", "Zn", "Zn", "Te", "Zn", "Zn", "Te", "Te", "Ru", "Te", "Te", "Te", "Zn", "Ru", "Ru", "Ru", "Ru", "Ru", "Ru", "Ru", "Ru", "Ru", "Ru", "Ru", "Ru", "Ru", "Ru", "Ru", "Ru", "Ru", "Ru", "Ru", "Ru", "Ru", "Ru", "Ru", "Ru", "Ru", "Ru", "Ru", "Ru", "Ru", "Ru", "Ru", "Ru", "Ru", "Ru", "Ru", "Ru", "Ru", "Ru", "Ru", "Ru", "Ru", "Ru", "Ru", "Ru", "Ru", "Ru", "Ru", "Ru", "Ru", "Ru", "Ru", "Ru", "Ru", "Ru", "Ru", "Ru", "Ru", "Ru", "Ru", "Ru", "Ru", "Ru", "Ru", "Ru", "Ru", "Ru", "Ru", "Ru", "Ru", "Ru", "Ru", "Ru", "Ru", "Ru", "Ru", "Ru", "Ru", "Ru", "Ru", "Ru"], "cartesian_positions_angstrom": [[-7.294, -12.399, -17.841], [-2.085, -2.035, -17.831], [-9.874, -4.606, -17.82], [-8.152, -9.793, -17.815], [-6.848, -0.76, -17.81], [-5.119, -5.916, -17.794], [-4.241, -8.52, -17.79], [-5.992, -3.33, -17.796], [-9.007, -7.22, -17.778], [-12.038, -11.098, -17.783], [-0.582, -0.077, -17.045], [-5.761, -10.463, -17.029], [-3.612, -3.978, -17.04], [-9.682, -11.77, -17.039], [-4.468, -1.382, -17.05], [-7.498, -5.269, -17.02], [-2.741, -6.559, -17.007], [-6.615, -7.868, -17.008], [-8.37, -2.672, -17.024], [-10.529, -9.163, -16.977], [-7.749, -11.088, -15.614], [-2.542, -0.761, -15.574], [-9.427, -5.862, -15.493], [-1.67, -3.371, -15.528], [-5.558, -4.614, -15.509], [-8.548, -8.526, -15.482], [-4.676, -7.254, -15.498], [-6.424, -2.012, -15.495], [-11.599, -12.44, -15.452], [-3.824, -9.826, -15.441], [-8.877, -1.369, -14.715], [-5.43, -11.825, -14.68], [-3.207, -5.252, -14.639], [-6.218, -9.191, -14.624], [-4.836, -0.121, -14.626], [-4.015, -2.67, -14.613], [-7.029, -6.564, -14.569], [-10.057, -10.449, -14.582], [-10.883, -7.832, -14.583], [-7.915, -3.904, -14.587], [-12.089, -11.345, -13.069], [-7.662, -11.067, -13.033], [-2.484, -0.74, -13.064], [-9.133, -6.468, -12.962], [-5.897, -4.49, -12.966], [-4.211, -7.044, -12.933], [-2.263, -3.602, -12.907], [-4.905, -1.565, -12.45], [-8.458, -2.396, -12.412], [-10.431, -9.125, -12.381], [-6.827, -8.062, -12.383], [-2.277, -2.107, -10.764], [-6.634, -2.087, -10.277], [-6.423, -4.601, -10.047], [-6.422, -12.716, -9.939], [-2.258, -4.534, -10.018], [-6.526, -8.789, -9.956], [-10.752, -8.526, -9.924], [-10.805, -12.619, -9.747], [-4.328, -8.651, -8.544], [-8.704, -4.398, -8.499], [-8.627, -8.657, -8.432], [-4.33, -4.378, -8.373], [-8.587, -12.93, -8.367], [-4.328, -12.931, -8.297], [-8.648, -6.489, -6.88], [-8.646, -2.216, -6.915], [-4.321, -6.537, -6.875], [-4.318, -2.176, -6.892], [-8.63, -10.78, -6.829], [-4.342, -10.739, -6.845], [-6.486, -10.809, -5.35], [-6.486, -6.486, -5.35], [-10.809, -10.809, -5.35], [-2.162, -6.486, -5.35], [-2.162, -2.162, -5.35], [-6.486, -2.162, -5.35], [-6.486, -8.647, -3.822], [-6.486, -4.324, -3.822], [-10.809, -8.647, -3.822], [-2.162, -4.324, -3.822], [-2.162, 0.0, -3.822], [-6.486, 0.0, -3.822], [-4.324, -12.971, -2.293], [-4.324, -8.647, -2.293], [-8.647, -12.971, -2.293], [-8.647, -8.647, -2.293], [-8.647, -4.324, -2.293], [-4.324, -4.324, -2.293], [-4.324, -10.809, -0.764], [-4.324, -6.486, -0.764], [-8.647, -10.809, -0.764], [-8.647, -6.486, -0.764], [-8.647, -2.162, -0.764], [-4.324, -2.162, -0.764], [-6.486, -2.162, 0.764], [-10.809, -10.809, 0.764], [-2.162, -2.162, 0.764], [-6.486, -10.809, 0.764], [-6.486, -6.486, 0.764], [-2.162, -6.486, 0.764], [-6.486, 0.0, 2.293], [-10.809, -8.647, 2.293], [-2.162, 0.0, 2.293], [-6.486, -8.647, 2.293], [-6.486, -4.324, 2.293], [-2.162, -4.324, 2.293], [-4.324, -4.324, 3.822], [-8.647, -12.971, 3.822], [-8.647, -4.324, 3.822], [-4.324, -12.971, 3.822], [-4.324, -8.647, 3.822], [-8.647, -8.647, 3.822], [-4.324, -2.162, 5.35], [-8.647, -10.809, 5.35], [-8.647, -2.162, 5.35], [-4.324, -10.809, 5.35], [-4.324, -6.486, 5.35], [-8.647, -6.486, 5.35], [-10.817, -6.44, 6.829], [-2.178, -2.028, 6.905], [-6.476, -6.56, 6.814], [-6.473, -2.202, 6.89], [-10.796, -10.891, 6.893], [-6.495, -10.797, 6.914], [-6.261, -4.422, 8.282], [-6.664, -8.635, 8.381], [-10.712, -8.618, 8.327], [-2.415, -4.253, 8.392], [-10.8, -13.015, 8.498], [-2.116, 0.04, 8.571], [-8.625, -4.497, 9.117], [-4.378, -8.688, 9.516], [-8.655, -12.868, 10.12], [-8.645, -2.169, 10.769], [-9.787, -8.648, 10.763], [-2.531, -3.431, 10.985], [-11.905, -10.819, 11.286], [-8.724, -6.182, 11.311], [-6.632, -0.344, 11.297], [-5.566, -2.845, 11.342], [-4.463, -6.626, 11.359], [-7.488, -10.298, 11.373], [-2.207, -0.63, 11.428], [-8.851, -12.675, 12.839], [-7.602, -3.577, 12.954], [-9.811, -10.064, 12.885], [-10.649, -7.463, 12.923], [-6.701, -6.211, 12.974], [-5.906, -8.795, 12.984], [-2.907, -4.915, 13.007], [-3.66, -2.295, 12.997], [-8.552, -0.982, 13.058], [-5.075, -11.394, 13.034], [-6.081, -1.558, 13.721], [-11.248, -12.085, 13.755], [-3.516, -9.414, 13.836], [-1.339, -3.009, 13.83], [-9.139, -5.514, 13.81], [-8.282, -8.136, 13.824], [-5.225, -4.239, 13.844], [-4.361, -6.894, 13.933], [-7.437, -10.749, 13.902], [-2.228, -0.328, 13.926], [-8.024, -2.294, 15.318], [-10.215, -8.783, 15.344], [-7.187, -4.891, 15.337], [-4.184, -1.004, 15.359], [-5.466, -10.084, 15.348], [-3.292, -3.6, 15.365], [-6.329, -7.493, 15.362], [-9.376, -11.392, 15.357], [-4.582, -12.655, 15.374], [-2.42, -6.183, 15.376], [-8.701, -6.843, 16.121], [-1.775, -1.649, 16.129], [-5.671, -2.976, 16.127], [-4.806, -5.537, 16.14], [-11.733, -10.7, 16.133], [-9.555, -4.212, 16.138], [-6.549, -0.348, 16.13], [-7.851, -9.433, 16.132], [-3.938, -8.15, 16.157], [-6.984, -12.035, 16.168], [-8.485, -1.0, 17.719], [-8.928, -12.677, 17.724], [-5.03, -11.372, 17.741], [-7.616, -3.601, 17.723], [-3.73, -2.298, 17.714], [-10.641, -7.488, 17.728], [-6.756, -6.201, 17.726], [-2.856, -4.895, 17.72], [-9.786, -10.078, 17.722], [-5.898, -8.789, 17.73], [-1.346, -2.948, 18.509], [-6.111, -1.652, 18.496], [-2.216, -0.357, 18.513], [-9.13, -5.543, 18.509], [-5.243, -4.249, 18.505], [-3.515, -9.433, 18.523], [-8.272, -8.136, 18.52], [-4.374, -6.843, 18.514], [-11.302, -12.027, 18.503], [-7.408, -10.729, 18.52], [-8.052, -2.3, 20.089], [-4.168, -1.003, 20.082], [-4.595, -12.676, 20.096], [-7.189, -4.899, 20.09], [-3.296, -3.6, 20.078], [-10.216, -8.783, 20.099], [-6.318, -7.492, 20.099], [-2.43, -6.193, 20.099], [-9.359, -11.372, 20.091], [-5.459, -10.077, 20.102], [-9.565, -4.248, 20.878], [-5.676, -2.954, 20.875], [-1.783, -1.652, 20.872], [-8.698, -6.844, 20.892], [-4.809, -5.546, 20.878], [-11.741, -10.726, 20.885], [-7.832, -9.427, 20.888], [-3.94, -8.138, 20.896], [-6.548, -0.354, 20.878], [-6.973, -12.02, 20.869]]}}], "notes_on_the_results": {"notes": ["in cells 1, 2, 3 and 4 the two interfaces together are rich in the semiconductor's anions, as the search could choose among a face's endings and add atoms; a real contact with fewer to draw on could have another barrier", "the search could add or remove atoms at the chemical potentials given, as if from a reservoir, and the interface energy includes what that gained; had the two crystals been their only source, with pure elements left over, the same cells would give 1.98 J/m², or less if those elements reacted in turn", "the calculated gap is 0.2 to 0.4 eV narrower than the measured one"]}, "run_times": ["structure search with the learned potential PET-MAD, 5 runs (138 to 237 atoms): 518 to 833 s each on 16 vCPUs (Intel Xeon).", "r²SCAN relaxation in our DFT code, 4 runs (204 to 237 atoms): 326 to 1,194 s each on 60 vCPUs (Intel Xeon).", "r²SCAN single point in our DFT code (204 atoms): 3,159 s on 60 vCPUs (Intel Xeon).", "r²SCAN single point in our DFT code, 3 runs (210 to 237 atoms): 194 to 273 s each on 60 vCPUs (AMD EPYC, Intel Xeon)."]}